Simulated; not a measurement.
{"fragment": "COOH", "formula": "CHO2", "face": "η₂-CuAl(001)", "about": "Part of a network of reactions for the thermal atomic layer deposition of CuAl on itself. The slab was cut from the crystal at rev-vdW-DF2's lattice (a = 12.064, b = 4.085, c = 6.914 Å), and is 11.3 Å thick, with its lowest 70% of atoms held and Al and Cu outermost. That cell is monoclinic, with β = 124.9°. In rev-vdW-DF2 it had the lowest surface energy of 43 endings of 6 low-index faces that aren't polar, each in its smallest cell, at chemical potentials midway between those of the film's equilibria with its two neighbouring solids. In rev-vdW-DF2's tests of this slab with Cl, CO and an adatom, a finer k-mesh than the energies' moved an energy of adsorption by up to 0.02 eV (1.6%), a wider cell (where the site was the same) by 0.01 eV (1.1%), and more held layers by 0.05 eV (3.6%), where the percentages are of those energies' mean size. The film is taken to be this form of the crystal, though it may grow in another, or be amorphous.", "method": "Plane-wave PAW DFT. rev-vdW-DF2 made the structures and vibrations, from starts that learned potentials proposed, and r²SCAN+rVV10, optB88-vdW and RPBE are single points on those structures. optB88-vdW is close kin to rev-vdW-DF2, so their agreement shows little, and RPBE has no dispersion, so it binds large fragments too weakly. A star marks what is adsorbed. Each fragment is alone in its cell on a clean face, where a film that grows is crowded and rough. Energies are electronic, with no zero-point energy unless they say so. The slab is Al60Cu55, with its lowest 80 atoms held, in a cell of 1.23 nm² by 27.5 Å, with a dipole correction. Its k-mesh is 2×2 shifted for structures and 3×3 shifted for energies, which are extrapolated from a Gaussian smearing of 0.2 eV. Each energy had a search for lower electronic states. rev-vdW-DF2's also tested for a magnet, and the other methods have spin only where it found one. Free molecules and solids were relaxed in rev-vdW-DF2 too, in cells and meshes of their own, and each method has one cutoff for them and the slab. Atoms count as bonded within 1.22 times the sum of their covalent radii plus 0.1 Å, and hollows of different stacking aren't told apart. Wavenumbers are with the slab held still, so by the reduced mass the stretch of a bond to one of its atoms is too low, by up to about half where that atom is much the lighter.", "search": "The learned potential PET-MAD relaxed 112 starts, which were made by docking it at random sites. It then tried 64 changes to the lowest. Another learned potential relaxed 144 more starts. DFT relaxed 4 of the proposed structures.", "known_errors": ["Against 9 binding energies of H, O and small molecules on Ru, Rh and Ir, derived from measurements, the mean absolute error was 0.33 eV (29% of the mean size) in rev-vdW-DF2, 0.49 (43%) in r²SCAN+rVV10, 0.33 (29%) in optB88-vdW and 0.29 (25%) in RPBE. In rev-vdW-DF2, all of them were too strong. RPBE's error is mostly that of NH₃ and two alkanes, which it binds too weakly or not at all. In rev-vdW-DF2, 7 differences between them of over 0.2 eV (0.61 on average) were 25% off, and 100% had the right sign. So rev-vdW-DF2 missed our pass mark (0.2 eV and 25%, with differences under 50% off and 85% right in sign). Trends between faces are barely tested. No measured case had a halogen, a precursor or a large ligand, or was on Mo or a compound.", "A random 75 early fragments were searched again, about three times as hard and from another seed. In rev-vdW-DF2 that found a state over 0.1 eV lower (3% of a mean formation energy) in 6 of them, by at most 0.8 eV. The larger ones among them had had about 50 to 65 starts on PET-MAD, where later ones have 112."], "first_starts_that_became_something_else_on_PET-MAD": {"CO* + OH*": 19}, "formation_energy_eV": {"reaction": "2 H2O(g) + CH4(g) → COOH* + 3.5 H2(g)", "rev-vdW-DF2": 0.74, "r²SCAN+rVV10": 0.94, "optB88-vdW": 0.55, "RPBE": 1.44, "range": "0.89 eV, 97% of their mean size (0.39 eV without RPBE)", "signs": "agree"}, "in_rev-vdW-DF2": {"bonded": "O to 1 Al; C to 1 Al", "bonds_to_the_slab_Å": {"O1–Al(s)": [1.9], "C2–Al(s)": [2.07]}, "own_bonds_Å": {"O1–C2": 1.28, "C2–O3": 1.33, "O3–H4": 0.99}, "bader_charge_e": -0.97, "bader_charges_e": {"O1": -1.34, "C2": 0.89, "O3": -1.08, "H4": 0.56}, "work_function_eV": {"clean": 4.09, "with_it": 3.8}, "largest_move_of_a_slab_atom_Å": 0.39, "poses_and_their_eV_above_it_on_the_structures_mesh": [["O to 1 Al; C to 1 Al", 0.0], ["O to 1 Al; C to 1 Al", 0.04], ["O to 1 Al; C to 1 Al and 1 Cu", 0.52], ["O to 1 Al; C to 1 Al and 1 Cu", 0.56]], "structure_Å": "O1 0.00 0.00 1.77; C2 -1.20 -0.44 1.84; O3 -1.66 -0.62 3.08; H4 -0.95 -0.37 3.72; Al(s) 0.81 0.51 0.13; Al(s) -2.34 -0.99 0.21"}, "run_times": ["a search for a fragment's poses with the learned potential PET-MAD (119 atoms): 600 s on 16 vCPUs (Intel Xeon).", "relaxations with a learned potential, and not DFT (119 atoms): 21 s on one shared H100.", "rev-vdW-DF2 relaxation of a slab, 5 runs (115 to 119 atoms): 109 to 499 s each on 16 vCPUs (Intel Xeon).", "rev-vdW-DF2 single point on a slab, with a search for lower electronic states, 3 runs (115 to 119 atoms): 61 to 1,217 s each on 16 vCPUs (Intel Xeon).", "r²SCAN+rVV10 single point on a slab, with a search for lower electronic states, 2 runs (115 to 119 atoms): 171 to 316 s each on 16 vCPUs (AMD EPYC, Intel Xeon).", "optB88-vdW single point on a slab, with a search for lower electronic states, 2 runs (115 to 119 atoms): 244 to 266 s each on 16 vCPUs (Intel Xeon).", "RPBE single point on a slab, with a search for lower electronic states, 2 runs (115 to 119 atoms): 43 to 110 s each on 16 vCPUs (AMD EPYC, Intel Xeon).", "rev-vdW-DF2 force constants of an adsorbate by finite differences in the DFT code (119 atoms): 715 s on 16 vCPUs (Intel Xeon)."]}